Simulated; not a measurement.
{"formula": "EuWO4", "space_group": "I4_1/a", "property": "the electronic and static permittivities, Born charges and optical vibrations at Γ", "method": {"name": "the dielectric response, starting from the crystal as relaxed in BLYP", "program": "our DFT code", "as_run": ["Our DFT code calculated the response to a field and the vibrations at Γ by perturbation theory in BLYP, for the relaxed crystal, in its magnetic order."], "in_general": "Perturbation theory gives the electronic permittivity and, except in most magnets, the Born charges. Where it can't take the ground state's functional, another stands in. Harmonic vibrations give the ions' part. Against measurements, r²SCAN's electronic permittivity was typically 5% off (HSE06's 2%), at worst 31% high or 66% low, and the top frequency 3%. Across 120 crystals, r²SCAN's static permittivity was typically 4% off below 20, and 21% above. Our DFT code gives the electrons' response and force constants. A repeat uses VASP. Our own scripts take slopes where runs give only forces or Berry phases, impose symmetry and sum rules, find the modes, and apply Gonze and Lee's formulas.", "caveats": ["In our tests r²SCAN's ε∞ was 7% above measurement in GaAs, but 29% in Cu₂O, whose band edge has d states."]}, "notes": ["Our DFT code calculated the response to a field and the vibrations at Γ by perturbation theory in BLYP, for the relaxed crystal, in its magnetic order."], "caution": "Some of these results are doubtful; see the notes after them.", "values": {"electronic_permittivity": null, "static_permittivity": null, "refractive_index": null, "birefringence": null, "lowest_optical_vibration_at_Γ_in_cm⁻¹": null, "highest_vibration_at_Γ_without_the_longitudinal_shift_in_cm⁻¹": null, "highest_vibration_at_Γ_with_the_longitudinal_shift_in_cm⁻¹": null}, "structure": {"origin_choice": 2, "cell": {"a": 5.495, "c": 12.097}, "sites": [["Eu", "4a", 0, 0.25, 0.125], ["W", "4b", 0, 0.25, 0.625], ["O", "16f", 0.1405, 0.0099, 0.7066]], "relaxed_in": "BLYP", "starting_structure": "a calculated one from the Open Quantum Materials Database"}, "notes_on_the_results": {"notes": ["This tool's values are printed only as calculated, and are too unsure to count as results. In BLYP the least direct gap is only 0.17 eV, which is under the limit that we set for relying on the response to a field.", "Electronic permittivity ε∞, with the ions held: 11.87 in the plane of a and b and 9.78 along c, with a mean of 11.17. Well below the gap and above the vibrations, the mean gives a refractive index of 3.343, and the birefringence is 0.318, with the lower index for a field along c. In BLYP, whose gaps are usually too narrow, the least direct gap is only 0.17 eV, so the index and the figures that follow from it may be too large. In our tests r²SCAN's ε∞ was 7% above measurement in GaAs, but 29% in Cu₂O, whose band edge has d states.", "Born charges in e, as means over directions: Eu +2.55, W +4.29, O −1.71 (principal values −3.18, −1.02 and −0.93).", "Static permittivity, with the ions free and the cell held: 17.8 in the plane of a and b and 14.6 along c, with a mean of 16.7. Of the 5.51 that the ions add to the mean, 2.50 comes from the vibration at 109 cm⁻¹ (kinetic energy 62% Eu, 28% W and 10% O), 0.75 from that at 100 cm⁻¹ (61% Eu and 33% W) and 0.67 from that at 735 cm⁻¹ (87% O and 12% W). The polar vibrations' mean frequency, weighted by what each adds and taken over inverse squares, is 133 cm⁻¹.", "Optical vibrations at Γ, without the longitudinal shift, run from 77 to 810 cm⁻¹, and number 33. The lowest one's kinetic energy is 71% W, 17% Eu and 12% O, and the highest one's 100% O. With the field that a long polar wave brings, the polar vibrations reach 766 cm⁻¹ at most, so the highest frequency is still the 810 of one that isn't polar."], "on_the_method": {"caveats": ["This tool's values are printed only as calculated, and are too unsure to count as results.", "In BLYP, whose gaps are usually too narrow, the least direct gap is only 0.17 eV, so the index and the figures that follow from it may be too large."]}}, "run_times": {"this_calculation": ["Our DFT code, BLYP DFPT Γ-point phonons, permittivity and Born charges with their ground state (12 atoms, 200 k-points, 480-point k-mesh for the field's response in a reduced basis, spin-polarised): 4.0 min on 16 vCPUs (AMD EPYC)."]}}